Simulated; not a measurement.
{"formula": "La2MnFeO6", "space_group": "P-1", "property": "Bader charges", "method": {"name": "r²SCAN+U (U = 1.7 eV on Mn and 2.5 eV on Fe), with Bader's analysis of the density", "program": "our DFT code", "known_error": "In our tests on over 100 crystals, our DFT code's and VASP's mean charges of an element differed by 0.01 e in the median, and by about 0.3 e at most, in perchlorates, where our DFT code's match a calculation with all the electrons."}, "notes": ["A Bader charge is not an oxidation state: in a salt it's usually smaller, and in an alloy it also counts how the atoms share the space.", "Our own script averages the atoms' charges, and gives any maximum of the density on a bond between two like atoms of a non-metal or metalloid to those atoms.", "The remaining notes are on the crystal's structure and ground state.", "The crystal's structure is within 0.1 Å of space group R-3.", "In our tests on oxides, the gap in r²SCAN with a U missed measured ones by 0.5 eV on average, and was about as often too wide as too narrow.", "r²SCAN+U can choose the wrong magnetic order, or give one to a crystal that really has none."], "caution": "The crystal's structure or ground state is in some doubt; see the notes after the results.", "values": {"mean_charges_e": {"La": 2.15, "Mn": 1.96, "Fe": 1.51, "O": -1.29}, "mean_basin_volumes_Å3": {"La": 17.4, "Mn": 6.6, "Fe": 8.3, "O": 11.6}}, "structure": {"cell": {"a": 5.436, "b": 5.448, "c": 5.497, "alpha": 61.3, "beta": 61.51, "gamma": 62.11}, "sites": [["La", "2i", 0.2506, 0.2495, 0.2498], ["Mn", "1a", 0, 0, 0], ["Fe", "1h", 0.5, 0.5, 0.5], ["O", "2i", 0.1697, 0.77, 0.3081], ["O", "2i", 0.2391, 0.695, 0.8281], ["O", "2i", 0.3077, 0.1795, 0.7654]], "relaxed_in": "r²SCAN+U (U = 1.7 eV on Mn and 2.5 eV on Fe)", "starting_structure": "a calculated one from the Open Quantum Materials Database"}, "ground_state": {"method": "r²SCAN+U", "program": "our DFT code", "energy_above_hull_meV_per_atom": 44, "magnetic_order": "ferromagnetic", "kind_of_order_is_decided_in_this_method": false}, "notes_on_the_results": {"notes": ["The remaining notes are on the crystal's structure and ground state.", "Started from a learned potential's guess instead, DFT relaxes the crystal into another form, with space group C2/m and 12.24 Å³ per atom, which is 23 meV per atom lower, and which the energy above the hull doesn't count."]}, "run_times": {"this_property": ["Our DFT code, r²SCAN+U single point with Bader charges (10 atoms, 384 k-points, spin-polarised): 40 s on 16 vCPUs (AMD EPYC)."]}}